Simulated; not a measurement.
{"formula": "CaZrO3", "space_group": "Pm-3m", "property": "relaxed structure and ground state", "method": {"name": "B3LYP", "program": "dft", "in_general": "The crystal is relaxed with density functional theory in a plane-wave PAW code, using B3LYP, a hybrid functional that was fitted to molecules, with a fifth of exact exchange, with spin. DFT starts from a learned potential's guess (PET-MAD or PET-OMat) where that lies near the starting structure, and from the starting structure too where the guess goes far. A few collinear magnetic orders are tried wherever a moment survives, and the relaxation keeps the starting symmetry unless such an order lowers it. All this is at 0 K, for perfectly ordered crystals, without zero-point energy, spin–orbit coupling, a Hubbard U or long-range dispersion forces. Here r²SCAN relaxes each crystal first and searches its magnetic orders. B3LYP then relaxes it again on a coarser k-mesh, and its energy is corrected to the usual mesh by the change that r²SCAN shows between the two. In HSE06, where we tested it, that leaves an error of about 2 meV per atom in an insulator, and up to 20 in a metal. Where both functionals give a crystal no moments and a gap of over 0.15 eV, and r²SCAN shows that the coarser mesh displaces its structure, that is corrected in the same way."}, "values": {"volume_Å3_per_atom": 14.11, "density_g_per_cm3": 4.22, "formation_energy_eV_per_atom": -3.441, "band_gap_eV": 5.2, "least_direct_gap_eV": 5.64, "magnetic_order": "none"}, "structure": {"cell": {"a": 4.132}, "sites": [["Ca", "1a", 0, 0, 0], ["Zr", "1b", 0.5, 0.5, 0.5], ["O", "3c", 0, 0.5, 0.5]], "relaxed_in": "B3LYP", "starting_structure": "a calculated one from the Materials Project", "before_relaxation": {"space_group": "Pm-3m", "cell": {"a": 4.137}, "sites": [["Ca", "1a", 0, 0, 0], ["Zr", "1b", 0.5, 0.5, 0.5], ["O", "3c", 0, 0.5, 0.5]]}}, "notes_on_the_results": {"notes": ["Relaxed CaZrO₃: space group Pm-3m, 5 atoms in the primitive cell, 14.11 Å³ per atom, 4.22 g/cm³", "Neighbours: Ca has 12 O at 2.92 Å [CaO₁₂ cuboctahedron]. Zr has 6 O at 2.07 Å [ZrO₆ octahedron]. O has 2 Zr at 2.07 Å (180° apart) and 4 Ca at 2.92 Å. The shortest Ca–Zr distance is 3.58 Å.", "Formation energy: −3.441 eV per atom, from fcc Ca (space group Fm-3m), hcp Zr (space group P6_3/mmc) and O₂ molecules.", "Magnetism: no moments.", "r²SCAN had relaxed the crystal to 13.90 Å³ per atom.", "Band gap (B3LYP): 5.20 eV, indirect, from R to Γ. The least direct gap is 5.64 eV, at Γ. On this structure r²SCAN's gap is 3.86 eV, and its least direct gap is 4.22 eV."], "on_the_method": {"caveats": ["At room temperature the crystal is orthorhombic, so a measurement may be of that form and not of this one."]}}, "run_times": {"this_calculation": ["The learned potential PET-MAD, first guess at the structure, which DFT may not use (5 atoms): 21 s on 4 vCPUs (AMD EPYC).", "r²SCAN single point, 4 runs (5 atoms): from 4 s (54 k-points) to 9 s (9×9×9 k-mesh) on 4 vCPUs (Intel Xeon), summing to 25 s.", "r²SCAN relaxation (5 atoms, 128 k-points, 4 steps): 10 s on 4 vCPUs (Intel Xeon).", "B3LYP relaxation (5 atoms, 54 k-points, 4 steps): 7 s on 16 vCPUs (Intel Xeon).", "r²SCAN single point with band energies, 2 runs (5 atoms, 128 k-points): 5 s (bands at 4 k-points) and 7 s (bands at 49 k-points) on 4 vCPUs (Intel Xeon).", "B3LYP single point with band energies (5 atoms, 5×5×5 k-mesh, bands at 1 k-point): 6 s on 16 vCPUs (Intel Xeon).", "Together these used 8.0 vCPU-minutes."]}}